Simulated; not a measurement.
{"formula": "MnPt6Cu", "space_group": "Fm-3m", "property": "orbital make-up of the electronic states", "method": {"name": "r²SCAN, with Löwdin's projections of the states", "program": "our DFT code", "known_error": "In our tests on 61 crystals, our DFT code and VASP agreed within 0.05 eV on a centre and 1 point on a share nine times in ten, but another choice of orbitals often changes a share by 10 to 60% of itself, and typically moves a centre by 0.1 eV, or by 0.3 for an early metal's d and 0.7 for a metal's p."}, "notes": ["Our DFT code projects the states on free atoms' orbitals, made orthogonal by Löwdin's method, and our own script averages over energy, so counts and shares are approximate.", "A shell's centre is the mean energy of the middle 80% of its filled states, over all its element's atoms, and its marks are the means around their 10% and 90% points. Its count includes its share of the bonds, so a formally empty shell has one too.", "Energies are from the Fermi level, and states are counted down to −12 eV. A shell may have gaps between its marks, so its centre is a mean and needn't be a level. Weight in a distant band can pull a mark far out, and the centre too.", "Densities of states are of both spins, and are converged to about 5%, except beside narrow peaks and in dips. Those at the Fermi level are averaged over about 0.1 eV, so beside a steep edge they take in its tail.", "The rest of the states lies in shells that aren't named, such as most elements' outer s, or in no orbital, as between the atoms. Most metals' empty p shells aren't projected on, so their neighbours' counts and shares take in part of that weight.", "These states are calculated without spin–orbit coupling, which would split Pt 5d.", "The remaining notes are on the crystal's structure and ground state.", "A non-collinear magnetic order, of which none was calculated, may be lower.", "r²SCAN can give a metal moments that are too large, or that the real one lacks, and can choose the wrong order."], "caution": "The crystal's structure or ground state is in some doubt; see the notes after the results.", "structure": {"cell": {"a": 7.778}, "sites": [["Mn", "4a", 0, 0, 0], ["Pt", "24d", 0, 0.25, 0.25], ["Cu", "4b", 0.5, 0.5, 0.5]], "relaxed_in": "r²SCAN", "starting_structure": "a calculated one from the Materials Project"}, "values": {"filled_shells": {"Mn 3d": {"electrons_per_atom": 5.5, "centre_eV": -3.03, "lower_mark_eV": -5.4, "upper_mark_eV": -1.1}, "Pt 5d": {"electrons_per_atom": 9.0, "centre_eV": -3.48, "lower_mark_eV": -6.0, "upper_mark_eV": -0.9}, "Cu 3d": {"electrons_per_atom": 9.7, "centre_eV": -2.22, "lower_mark_eV": -4.0, "upper_mark_eV": -0.8}}, "states_at_the_fermi_level_per_eV_per_atom": 0.83, "mean_states_per_eV_per_atom_in_ranges_from_the_fermi_level": {"−1.5 to 0 eV": 1.23, "−0.3 to 0 eV": 0.78, "0 to 0.3 eV": 0.87, "0 to 1.5 eV": 0.42}, "shares_at_the_fermi_level_percent": {"Pt 5d": 77, "Cu 3d": 4, "Mn 3d": 4, "the rest": 15}, "states_at_the_fermi_level_per_eV_per_atom_of_its_element": {"Mn 3d": 0.28, "Pt 5d": 0.85, "Cu 3d": 0.3}}, "ground_state": {"method": "r²SCAN", "program": "our DFT code", "energy_above_hull_meV_per_atom": 15, "magnetic_order": "antiferromagnetic"}, "notes_on_the_results": {"notes": ["Within 1.5 eV of the Fermi level the density of states, per eV and atom and averaged over about 0.1 eV, is highest (1.71) at −0.80 eV. Within 1.5 eV of the Fermi level it is lowest (0.11) at the upper end of that range.", "The remaining notes are on the crystal's structure and ground state.", "Another structure of this formula, one from Alexandria in space group P4/mmm, lies 14 meV per atom below the crystal."]}, "run_times": {"this_property": ["Our DFT code, r²SCAN single point with density of states (16 atoms, 245 k-points, 1,296-point k-mesh for the density of states, spin-polarised): 87 s on 16 vCPUs (AMD EPYC)."]}}